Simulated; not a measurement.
{"fragment": "CH3CH(CH3)OH", "formula": "C3H8O", "covered_by": "CO*, 10 in the cell, or 9.8 a nm²", "face": "Ru(0001)", "about": "Part of a network of reactions for the thermal atomic layer deposition of Ru on itself. The slab was cut from the crystal at rev-vdW-DF2's lattice (a = 2.711, c = 4.276 Å), and is 6.4 Å thick, with its lowest 50% of atoms held. In rev-vdW-DF2's tests of this slab with Cl, CO and an adatom, a finer k-mesh than the energies' moved an energy of adsorption by up to 0.01 eV (0.5%), a wider cell (where the site was the same) by 0.01 eV (0.6%), and more held layers by 0.07 eV (3.3%), where the percentages are of those energies' mean size.", "method": "Plane-wave PAW DFT in our DFT code. rev-vdW-DF2 made the structures and vibrations, from starts that learned potentials proposed, and r²SCAN+rVV10, optB88-vdW and RPBE are single points on those structures. optB88-vdW is close kin to rev-vdW-DF2, so their agreement shows little. RPBE has no dispersion, so it binds large fragments too weakly, to the slab and to each other. A star marks what is adsorbed. Energies are electronic, with no zero-point energy unless they say so. PET-MAD ran with D3 dispersion. The slab is Ru64, with its lowest 32 atoms held, in a cell of 1.02 nm² by 25 Å, with a dipole correction. Its k-mesh is 2×2 shifted for structures and 3×3 shifted for energies, which are extrapolated from a Gaussian smearing of 0.2 eV. Each energy had a search for lower electronic states. rev-vdW-DF2's also tested for a magnet, and the other methods have spin only where it found one. In a bond or a structure the slab's atoms are marked (s) and the layer's (l), and z is from the slab's highest atom under the layer alone. Atoms count as bonded within 1.22 times the sum of their covalent radii plus 0.1 Å, and hollows of different stacking aren't told apart. Wavenumbers are with the slab held still, so by the reduced mass the stretch of a bond to one of its atoms is too low, by up to about half where that atom is much the lighter. The layer is held still too, so the stretch of a heavy atom's bond to one of its light atoms can be several times too low. The layer's copies are spectators, and whatever the equation names is added to them. Every structure has that same count, which stay whole on the slab but are arranged anew, and its energy is taken against the layer alone, as its own search arranged it, which needn't be the lowest way. What is added can squeeze the spectators into the rest of a small cell, which can cost more than on a wide face at this coverage. Only a metal atom that is added, bare or in a complex, may bond to spectators, and not if one of its ligands is their like. Any other bond to one counts as another species, and so as another step. Whether such a layer would form, or last at a process's temperature, isn't tested here.", "the_layer_alone_in_rev-vdW-DF2": {"copies_by_their_bonds": {"C to 3 Ru": 7, "C to 1 Ru": 3}}, "known_errors": ["Against 9 binding energies of H, O and small molecules on Ru, Rh and Ir, derived from measurements, the mean absolute error was 0.33 eV (29% of the mean size) in rev-vdW-DF2, 0.49 (43%) in r²SCAN+rVV10, 0.33 (29%) in optB88-vdW and 0.29 (25%) in RPBE. In rev-vdW-DF2, all of them were too strong. RPBE's error is mostly that of NH₃ and two alkanes, which it binds too weakly or not at all. In rev-vdW-DF2, 7 differences between them of over 0.2 eV (0.61 on average) were 25% off, and 100% had the right sign. So rev-vdW-DF2 missed our pass mark (0.2 eV and 25%, with differences under 50% off and 85% right in sign). Trends between faces are barely tested. No measured case had a halogen, a precursor or a large ligand, or was on Mo or a compound.", "That check is of clean faces. Among spectators only two values were checked, water's binding among O on Ru and CO's barrier to burning among O on Rh (with 0.44 of a layer, against the measured 0.5), and the mean absolute error was 0.18 eV (20% of the mean size) in rev-vdW-DF2, 0.33 (37%) in r²SCAN+rVV10, 0.18 (21%) in optB88-vdW and 0.27 (30%) in RPBE. These are too few for a pass.", "A lower arrangement may exist. A fragment that is no step's reactant has seldom had such a start.", "Of 161 random states and tops on covered faces, a search twice as long from another seed found one lower by over 0.1 eV for 29 (18%), by 1.12 eV at most, and only a higher one for 25. It found one for 1 of the 2 that had none.", "In 14 random cases with no spin in the narrower cells, VASP's r²SCAN+rVV10 gave the saddles' heights over their two ends within 0.008 eV of this program's on average (1.0% of their mean size), and 0.04 eV at worst."], "search": "The learned potential PET-MAD relaxed 72 starts, and then 32 changes to the lowest. Another learned potential relaxed the lowest again. DFT relaxed 5 of the proposed structures.", "reaction": "CH3CH(CH3)OH(g) → CH3CH(CH3)OH*", "its_energy_eV": {"covered": {"rev-vdW-DF2": -1.04, "r²SCAN+rVV10": -1.25, "optB88-vdW": -1.17, "RPBE": 0.5, "range": "1.75 eV, 177% of their mean size (0.21 eV without RPBE)", "signs": "differ, but only by RPBE's"}, "clean": {"rev-vdW-DF2": -0.91, "r²SCAN+rVV10": -1.1, "optB88-vdW": -0.97, "RPBE": -0.02}}, "rise_from_the_clean_face_eV": {"rev-vdW-DF2": -0.13, "r²SCAN+rVV10": -0.14, "optB88-vdW": -0.21, "RPBE": 0.52, "range": "0.73 eV, 292% of their mean size (0.08 eV without RPBE)", "signs": "differ, but only by RPBE's"}, "in_rev-vdW-DF2": {"bonded": "O to 1 Ru", "bonded_on_the_clean_face": "O to 1 Ru", "bonds_to_the_slab_Å": {"O11–Ru(s)": [2.24]}, "own_bonds_Å": {"C1–C5": 1.52, "C5–C7": 1.52, "C5–O11": 1.5}, "bader_charge_e": 0.15, "bader_charges_e": {"C1": 0.02, "C5": 0.39, "C7": 0.01, "O11": -1.06}, "work_function_eV": {"the_layer_alone": 6.91, "with_it": 6.07}, "wavenumbers_cm-1": "59 113 129 149 161 205 261 281 324 372 428 500 753 871 910 923 1064 1109 1145 1288 1326 1346 1366 1376 1417 1430 1441 1451 2884 2953 2998 3017 3035 3049 3073 3501", "to_the_nearest_spectators_Å": ["H12–O(l) 1.95", "H6–O(l) 2.17", "H4–O(l) 2.35"], "structure_Å": "C1 0.00 0.00 3.53; H2 -0.02 0.82 4.25; H3 -0.30 0.42 2.55; H4 -0.74 -0.75 3.82; C5 1.40 -0.58 3.46; H6 2.14 0.23 3.42; C7 1.72 -1.50 4.61; H8 1.63 -0.94 5.55; H9 1.02 -2.35 4.65; H10 2.75 -1.88 4.54; O11 1.62 -1.34 2.19; H12 1.61 -2.29 2.44; Ru(s) 1.71 -1.13 -0.04; O(l) 1.74 -4.22 2.65; O(l) 1.73 2.18 2.57; O(l) -0.96 -2.74 2.58"}, "run_times": ["a search for a fragment's layers with the learned potential PET-MAD (104 atoms): 2,716 s on 16 vCPUs (AMD EPYC).", "anneals by molecular dynamics, and relaxations with a learned potential, and not DFT (84 atoms): 67 s on one shared H100.", "relaxations with a learned potential, and not DFT, 2 runs (84 to 96 atoms): 2 s each on one shared H100.", "rev-vdW-DF2 relaxation of a slab in our DFT code, 9 runs (84 to 96 atoms): 60 to 395 s each on 16 vCPUs (AMD EPYC, Intel Xeon).", "rev-vdW-DF2 single point on a slab in our DFT code, with a search for lower electronic states, 4 runs (84 to 96 atoms): 28 to 690 s each on 16 vCPUs (AMD EPYC).", "a search for a fragment's poses with the learned potential PET-MAD (76 atoms): 499 s on 16 vCPUs (AMD EPYC).", "a search for a fragment's poses among spectators with the learned potential PET-MAD (96 atoms): 730 s on 16 vCPUs (Intel Xeon).", "r²SCAN+rVV10 single point on a slab in our DFT code, with a search for lower electronic states, 2 runs (84 to 96 atoms): 229 to 264 s each on 16 vCPUs (AMD EPYC, Intel Xeon).", "optB88-vdW single point on a slab in our DFT code, with a search for lower electronic states, 2 runs (84 to 96 atoms): 72 to 328 s each on 16 vCPUs (AMD EPYC, Intel Xeon).", "RPBE single point on a slab in our DFT code, with a search for lower electronic states, 2 runs (84 to 96 atoms): 48 to 113 s each on 16 vCPUs (AMD EPYC, Intel Xeon).", "rev-vdW-DF2 force constants of an adsorbate by finite differences in our DFT code, 2 runs (96 atoms): 1,748 to 2,056 s each on 16 vCPUs (Intel Xeon)."]}